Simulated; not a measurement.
{"formula": "C5H6AuCl2N11", "space_group": "P-1", "property": "electric field gradients and quadrupole couplings", "method": {"name": "r²SCAN+rVV10", "program": "dft", "known_error": "These runs use's own PAW data, which differ from the ground state's."}, "notes": ["The gradients are for atoms at rest. Vzz is the tensor's principal value of largest size. A coupling is the size of eQVzz/h, for the isotope's tabulated quadrupole moment Q (Stone, IAEA, INDC(NDS)-0833, 2021). A site's number counts its element's sites in the structure's order.", "Spin–orbit coupling is left out, which can move the gradients at and beside Au. In our tests it moved some heavy elements' by next to nothing, and Bi's in Bi₂Se₃ by over half.", "Our tests had no ²H, and no ¹⁴N in a molecule. Where water or a CH₃, NH₃ or NH₄ group turns, a measured coupling is an average, and can be far smaller.", "The remaining notes are on the crystal's structure and ground state.", "r²SCAN makes azides too stable beside N₂. So an azide can seem stable though the real one would release energy by giving off N₂.", "In a crystal of molecules, the gap in r²SCAN+rVV10 was typically 35 to 45% narrower than by G₀W₀ in our tests."], "caution": "Some of these results are doubtful; see the notes after them.", "structure": {"cell": {"a": 7.214, "b": 7.948, "c": 11.155, "alpha": 93.43, "beta": 100.34, "gamma": 98.29}, "sites": [["Au", "2i", 0.2389, 0.1454, 0.0833], ["C", "2i", 0.0994, 0.0628, 0.3578], ["C", "2i", 0.2104, 0.3713, 0.4262], ["C", "2i", 0.2636, 0.2844, 0.2439], ["C", "2i", 0.3007, 0.5082, 0.3803], ["C", "2i", 0.4292, 0.5585, 0.1878], ["N", "2i", 0.016, 0.3337, 0.7945], ["N", "2i", 0.064, 0.3286, 0.8976], ["N", "2i", 0.1072, 0.3366, 0.0078], ["N", "2i", 0.1887, 0.234, 0.3408], ["N", "2i", 0.1945, 0.0125, 0.9136], ["N", "2i", 0.2484, 0.8756, 0.9069], ["N", "2i", 0.3341, 0.4518, 0.2678], ["N", "2i", 0.2947, 0.7454, 0.8916], ["N", "2i", 0.3678, 0.9546, 0.1599], ["N", "2i", 0.3975, 0.9837, 0.6608], ["N", "2i", 0.4873, 0.9934, 0.2521], ["H", "2i", 0.0503, 0.9367, 0.6383], ["H", "2i", 0.1093, 0.9762, 0.281], ["H", "2i", 0.1739, 0.0233, 0.4428], ["H", "2i", 0.3282, 0.6271, 0.1344], ["H", "2i", 0.4884, 0.4764, 0.1283], ["H", "2i", 0.4554, 0.352, 0.7555], ["Cl", "2i", 0.1434, 0.3566, 0.5625], ["Cl", "2i", 0.3663, 0.7094, 0.4449]], "relaxed_in": "r²SCAN+rVV10", "starting_structure": "a measured one from the Crystallography Open Database"}, "values": {"sites": {"Au": {"Vzz_1e21_V_per_m2": 25.2, "asymmetry": 0.99, "isotope": "197Au", "quadrupole_coupling_size_MHz": 333, "highest_NQR_line_MHz": 192}, "C1": {"Vzz_1e21_V_per_m2": 4.35, "asymmetry": 0.12}, "C2": {"Vzz_1e21_V_per_m2": 2.64, "asymmetry": 0.25}, "C3": {"Vzz_1e21_V_per_m2": -2.04, "asymmetry": 0.06}, "C4": {"Vzz_1e21_V_per_m2": 2.7, "asymmetry": 0.26}, "C5": {"Vzz_1e21_V_per_m2": 4.44, "asymmetry": 0.07}, "N1": {"Vzz_1e21_V_per_m2": 3.66, "asymmetry": 0.85, "isotope": "14N", "quadrupole_coupling_size_MHz": 1.81, "highest_NQR_line_MHz": 1.74}, "N2": {"Vzz_1e21_V_per_m2": -1.49, "asymmetry": 0.36, "isotope": "14N", "quadrupole_coupling_size_MHz": 0.737, "highest_NQR_line_MHz": 0.62}, "N3": {"Vzz_1e21_V_per_m2": 6.86, "asymmetry": 0.74, "isotope": "14N", "quadrupole_coupling_size_MHz": 3.39, "highest_NQR_line_MHz": 3.16}, "N4": {"Vzz_1e21_V_per_m2": -5.04, "asymmetry": 0.23, "isotope": "14N", "quadrupole_coupling_size_MHz": 2.49, "highest_NQR_line_MHz": 2.02}, "N5": {"Vzz_1e21_V_per_m2": 6.79, "asymmetry": 0.53, "isotope": "14N", "quadrupole_coupling_size_MHz": 3.36, "highest_NQR_line_MHz": 2.96}, "N6": {"Vzz_1e21_V_per_m2": -1.46, "asymmetry": 0.56, "isotope": "14N", "quadrupole_coupling_size_MHz": 0.724, "highest_NQR_line_MHz": 0.644}, "N7": {"Vzz_1e21_V_per_m2": -5.07, "asymmetry": 0.29, "isotope": "14N", "quadrupole_coupling_size_MHz": 2.51, "highest_NQR_line_MHz": 2.06}, "N8": {"Vzz_1e21_V_per_m2": 3.06, "asymmetry": 0.77, "isotope": "14N", "quadrupole_coupling_size_MHz": 1.51, "highest_NQR_line_MHz": 1.43}, "N9": {"Vzz_1e21_V_per_m2": 6.7, "asymmetry": 0.79, "isotope": "14N", "quadrupole_coupling_size_MHz": 3.31, "highest_NQR_line_MHz": 3.14}, "N10": {"Vzz_1e21_V_per_m2": 3.53, "asymmetry": 0.87, "isotope": "14N", "quadrupole_coupling_size_MHz": 1.74, "highest_NQR_line_MHz": 1.69}, "N11": {"Vzz_1e21_V_per_m2": -1.44, "asymmetry": 0.56, "isotope": "14N", "quadrupole_coupling_size_MHz": 0.713, "highest_NQR_line_MHz": 0.634}, "H1": {"Vzz_1e21_V_per_m2": 2.56, "asymmetry": 0.09, "isotope": "2H", "quadrupole_coupling_size_MHz": 0.177, "highest_NQR_line_MHz": 0.136}, "H2": {"Vzz_1e21_V_per_m2": 2.62, "asymmetry": 0.1, "isotope": "2H", "quadrupole_coupling_size_MHz": 0.181, "highest_NQR_line_MHz": 0.14}, "H3": {"Vzz_1e21_V_per_m2": 2.6, "asymmetry": 0.09, "isotope": "2H", "quadrupole_coupling_size_MHz": 0.18, "highest_NQR_line_MHz": 0.139}, "H4": {"Vzz_1e21_V_per_m2": 2.63, "asymmetry": 0.09, "isotope": "2H", "quadrupole_coupling_size_MHz": 0.181, "highest_NQR_line_MHz": 0.14}, "H5": {"Vzz_1e21_V_per_m2": 2.63, "asymmetry": 0.1, "isotope": "2H", "quadrupole_coupling_size_MHz": 0.182, "highest_NQR_line_MHz": 0.141}, "H6": {"Vzz_1e21_V_per_m2": 2.64, "asymmetry": 0.09, "isotope": "2H", "quadrupole_coupling_size_MHz": 0.182, "highest_NQR_line_MHz": 0.141}, "Cl1": {"Vzz_1e21_V_per_m2": 38.5, "asymmetry": 0.06, "isotope": "35Cl", "quadrupole_coupling_size_MHz": 76.1, "highest_NQR_line_MHz": 38.1}, "Cl2": {"Vzz_1e21_V_per_m2": 38.6, "asymmetry": 0.07, "isotope": "35Cl", "quadrupole_coupling_size_MHz": 76.2, "highest_NQR_line_MHz": 38.1}}}, "ground_state": {"method": "r²SCAN+rVV10", "program": "dft", "energy_above_hull_meV_per_atom": 525, "magnetic_order": "none"}, "notes_on_the_results": {"notes": ["By Löwdin's projections in the DFT code, Au's d orbitals hold 9.11 electrons, and dxy + dx²−y² − (dxz + dyz)/2 − dz² is −0.60, with z along the axis of Vzz. These counts move charge from anions to cations, so they compare only between sites with like neighbours, and to about 0.03 electron. A positive imbalance makes Vzz more positive, but uneven p orbitals, which aren't counted, often outweigh it.", "The gradient at Au is less sure than the known error says. Those of linear gold(I) were 11 to 38% too small, and those of square-planar gold(III) up to 1.9 mm/s off, most of all where the measured one is near zero.", "Where the asymmetry is near 1, Vzz's sign and axis say little."]}, "run_times": {"this_property": ["r²SCAN+rVV10 single point with electric field gradients (50 atoms, 75 k-points): 2.8 min on 4 vCPUs (Intel Xeon).", "r²SCAN+rVV10 single point (50 atoms, 75 k-points): 68 s on 16 vCPUs (Intel Xeon).", "Together these used 29 vCPU-minutes."]}}